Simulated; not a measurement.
{"formula": "Cs3Sb", "space_group": "Fm-3m", "property": "surface energy and band edges", "of": {"face": "(3 1 1)", "terminations": ["Cs, with Cs at 0.69 Å and Sb at 1.37 Å beneath it as cut", "Cs, with Sb at 0.68 Å beneath it as cut"]}, "method": {"name": "r²SCAN+rVV10 on a slab", "program": "dft"}, "notes": ["The cut breaks 8.8 Cs–Sb (3.93 Å) bonds per nm², besides 16.1 Cs–Cs (3.93 to 4.54 Å) and 7.3 Cs–Sb (4.54 Å) contacts, for the two new faces together.", "The slab's two sides differ, so its energy and stress are their means, and any pair of numbers is in the order of the terminations.", "The slab is bare and stoichiometric. A learned potential (PET-OMat) chose its cut and starting positions, from which r²SCAN+rVV10 relaxed it, with its middle held.", "The values leave out spin–orbit coupling.", "The remaining notes are on the crystal's structure and ground state.", "The gap in r²SCAN+rVV10 is typically 20 to 30% too narrow, by our tests.", "With spin–orbit coupling a gap in r²SCAN+rVV10 is usually too narrow, so it needn't be nearer the real one than the gap without."], "caution": "Some of these results are doubtful; see the notes after them.", "values": {"mean_surface_energy_J_per_m2": null, "ionisation_energy_eV": null, "electron_affinity_eV": null}, "structure": {"cell": {"a": 9.084}, "sites": [["Cs", "4a", 0, 0, 0], ["Cs", "8c", 0.25, 0.25, 0.25], ["Sb", "4b", 0.5, 0.5, 0.5]], "relaxed_in": "r²SCAN+rVV10", "starting_structure": "a calculated one from the Materials Project", "slab": {"atoms": 32, "thickness_A": 21.9, "surface_cell": {"a": 6.42, "b": 11.13, "gamma": 106.8}}}, "ground_state": {"method": "r²SCAN+rVV10", "program": "dft", "energy_above_hull_meV_per_atom": 5, "magnetic_order": "none"}, "notes_on_the_results": {"notes": ["Those differ slightly, which adds to the error of any difference between the runs, and can by itself fail a check.", "More than 3.5 Å below the face, neighbouring atoms move 0.6 Å against each other as the slab relaxes, so it may no longer be a piece of this crystal. So its figures are unreliable, and none is given as a value.", "The remaining notes are on the crystal's structure and ground state.", "The crystal lies 5 meV per atom above another structure of this formula, one from our own calculations in space group Pmmn."], "on_the_method": {"known_error": "None applies, since it gives no value."}}, "run_times": {"this_property": ["The learned potential PET-OMat, first guess at the structure, which DFT may not use (4 atoms): 8 s on 4 vCPUs (AMD EPYC).", "The learned potential PET-OMat, screening and relaxations of candidate slabs, 3 runs (at most 128 atoms): from 41 s (1 face) to 1.9 min (9 faces) on 16 vCPUs, summing to 4.0 min.", "r²SCAN+rVV10 relaxation in a fixed cell, 7 runs (cell with vacuum): from 25 s (24 atoms, 6 k-points, 7 steps) to 2.1 min (40 atoms, 16 k-points, 7 steps) on 16 vCPUs, summing to 7.1 min.", "r²SCAN+rVV10 single point, 6 runs: from 12 s (8 atoms, 540 k-points) to 2.2 min (32 atoms, 45 k-points, cell with vacuum) on 16 vCPUs, summing to 6.1 min.", "r²SCAN+rVV10 single point, 3 runs: from 11 s (4 atoms, 72 k-points) to 88 s (4 atoms, 1,080 k-points) on 4 vCPUs (Intel Xeon), summing to 2.3 min.", "r²SCAN+rVV10 single point with band energies (32 atoms, 15 k-points, bands at 14 k-points, cell with vacuum): 66 s on 16 vCPUs (Intel Xeon).", "r²SCAN+rVV10 single point with band energies, 2 runs (4 atoms, bands at 1 k-point): 7 s (5×5×5 k-mesh) and 7 s (4×4×4 k-mesh) on 4 vCPUs (Intel Xeon).", "r²SCAN+rVV10 single point, 4 runs (cell with vacuum): from 61 s (24 atoms, 9 k-points) to 4.9 min (32 atoms, 45 k-points) on 16 vCPUs, summing to 11 min.", "r²SCAN+rVV10 single point with band energies (40 atoms, 36 k-points, bands at 12 k-points, cell with vacuum): 5.4 min on 16 vCPUs (Intel Xeon).", "HSE06 single point with band energies (4 atoms, 5×5×5 k-mesh, bands at 2 k-points): 13 s on 16 vCPUs (Intel Xeon).", "HSE06 single point (24 atoms, 9 k-points, cell with vacuum): 2.5 min on 16 vCPUs (Intel Xeon).", "r²SCAN+rVV10 relaxation in a fixed cell (32 atoms, 36 k-points, cell with vacuum, 25 steps): 62 min on 16 vCPUs (Intel Xeon).", "Together these used 27 vCPU-hours.", "These runs were for 3 cuts of its faces together."]}}